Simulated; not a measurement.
{"formula": "Sc6AgTe2", "space_group": "Pnma", "property": "plasma frequency and Fermi velocity", "method": {"name": "r²SCAN", "program": "The DFT code and BoltzTraP2 26.3.1", "known_error": "In our tests on 28 metals, its plasma frequencies missed the measured ones by 13% in the median and were mostly too high, most of all in the magnets Fe and FeSn, at 1.7 and 2.6 times the measured."}, "notes": ["BoltzTraP2 interpolated the bands from 345 irreducible k-points. The sums over the Fermi surface are at 300 K, without spin–orbit coupling. The plasma frequency is Drude's, unscreened. All electrons are taken to have one mean free path λ, which isn't calculated. Correlations that make electrons heavier are left out.", "These are the figures of the magnetic order that is given, and can change much with that order."], "caution": "The crystal's structure or ground state is in some doubt; see the notes after the results.", "structure": {"cell": {"a": 20.354, "b": 3.868, "c": 10.778}, "sites": [["Sc", "4c", 0.0073, 0.25, 0.109], ["Sc", "4c", 0.1073, 0.25, 0.8196], ["Sc", "4c", 0.1625, 0.25, 0.5313], ["Sc", "4c", 0.2688, 0.25, 0.2433], ["Sc", "4c", 0.3628, 0.25, 0.5633], ["Sc", "4c", 0.4723, 0.25, 0.875], ["Ag", "4c", 0.4227, 0.25, 0.1367], ["Te", "4c", 0.1255, 0.25, 0.2695], ["Te", "4c", 0.234, 0.25, 0.9595]], "relaxed_in": "r²SCAN", "starting_structure": "a measured one from the Crystallography Open Database"}, "values": {"plasma_frequency_eV": 1.76, "rms_fermi_velocity_1e5_m_per_s": 1.84, "resistivity_times_mean_free_path_1e-16_ohm_m2": 32.8, "lowest_plasma_frequency_eV": 0.8, "highest_plasma_frequency_eV": 2.76, "resistivity_times_mean_free_path_along_best_axis_1e-16_ohm_m2": 14.2, "resistivity_times_mean_free_path_along_worst_axis_1e-16_ohm_m2": 110, "spin_polarisation_of_current_percent": 19}, "ground_state": {"method": "r²SCAN", "program": "dft", "energy_above_hull_meV_per_atom": 6, "magnetic_order": "ferromagnetic", "kind_of_order_is_decided_in_this_method": false}, "notes_on_the_results": {"notes": ["The plasma frequency is 2.76 eV along b, 1.00 along c and 0.80 along a, with a root mean square of 1.76.", "The resistivity times λ is 14.2 × 10⁻¹⁶ Ω m² along b, 84.3 along c and 110 along a, with a harmonic mean of 32.8.", "The mean plasma frequency is 1.36 eV for the majority spin and 1.12 eV for the minority spin, which add in squares. In these sums the two spins have 0.41 and 0.42 states per eV and atom, with root-mean-square velocities of 2.02 and 1.65 × 10⁵ m/s. With one relaxation time, the current's spin polarisation is 19%, in favour of the majority spin.", "The remaining notes are on the crystal's structure and ground state.", "The magnetic order is undecided, since the lowest states are too close to rank with confidence. DFT often gives a metal weak moments that the real one lacks, so this one's may not be real."]}, "run_times": {"this_property": ["r²SCAN single point with band energies, 8 runs (36 atoms, 112 k-points, spin-polarised): from 4.0 min (bands at 30 k-points) to 12 min (bands at 320 k-points) on 16 vCPUs (AMD EPYC), summing to 63 min.", "BoltzTraP2, band interpolation and Boltzmann transport, 4 runs (36 atoms): from 4 s (54 bands, 30 irreducible k-points) to 7 s (53 bands, 345 irreducible k-points) on 4 vCPUs (Intel Xeon), summing to 20 s.", "Together these used 17 vCPU-hours."]}}